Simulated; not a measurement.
{"formula": "LiAgTc2O8", "space_group": "P-3m1", "property": "spin–orbit splittings at the band edges", "method": {"name": "r²SCAN with spin–orbit coupling", "program": "dft", "known_error": "In our tests on 11 semiconductors with no atom heavier than tellurium, r²SCAN's split-off energies were typically 5% under the measured ones (in Carrier and Wei, arXiv:cond-mat/0403409), while its gaps are usually too narrow, and its spin splittings have had only one test against measurement (Sakano et al., arXiv:1205.3005)."}, "notes": ["The bands, and so the gap, were made self-consistent with spin–orbit coupling, with no atom moved.", "The crystal has an inversion, which with time reversal keeps every level twofold, so no band's spins are split.", "Coordinates of k are in the reciprocal axes of the conventional cell.", "The remaining notes are on the crystal's structure and ground state.", "r²SCAN puts Cu's and Ag's filled d levels too high, so such a compound's gap is typically 0.8 to 1.5 eV too narrow, and can close."], "values": {"r²SCAN_gap_without_the_coupling_eV": 2.44, "r²SCAN_gap_with_the_coupling_eV": 2.38, "valence_top_at": "near k = (0.49, 0.01, 0.5)", "conduction_bottom_at": "near k = (0.37, 0, 0.42)", "valence_spin_splitting_meV": 0, "valence_spin_splitting_coefficient_α_eV_Å": 0, "conduction_spin_splitting_meV": 0, "conduction_spin_splitting_coefficient_α_eV_Å": 0}, "structure": {"cell": {"a": 5.75, "c": 6.16}, "sites": [["Li", "1a", 0, 0, 0], ["Ag", "1b", 0, 0, 0.5], ["Tc", "2d", "1/3", "2/3", 0.2941], ["O", "2d", "1/3", "2/3", 0.5701], ["O", "6i", 0.1688, 0.8312, 0.2076]], "relaxed_in": "r²SCAN", "starting_structure": "a calculated one from the Alexandria database"}, "ground_state": {"method": "r²SCAN", "program": "dft", "energy_above_hull_meV_per_atom": 31, "magnetic_order": "none"}, "notes_on_the_results": {"notes": ["Without the coupling, neither edge is a threefold level that lies clear of the other bands, so no split-off energy is given."]}, "run_times": {"this_property": ["r²SCAN+SOC single point with band energies (12 atoms, 4×4×4 k-mesh, with a search for the band edges over many further k-points): 13 s on 16 vCPUs (Intel Xeon)."]}}